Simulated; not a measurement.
{"formula": "Sc4Co3Pd", "space_group": "P4/mmm", "property": "Bader charges", "method": {"name": "r²SCAN, with Bader's analysis of the density", "program": "our DFT code", "known_error": "In our tests on over 100 crystals, our DFT code's and VASP's mean charges of an element differed by 0.01 e in the median, and by about 0.3 e at most, in perchlorates, where our DFT code's match a calculation with all the electrons."}, "notes": ["Sites are numbered by element in the order of the structure's list, and are given only where an element's atoms differ by 0.05 e or more.", "A Bader charge is not an oxidation state: in a salt it's usually smaller, and in an alloy it also counts how the atoms share the space.", "Our own script averages the atoms' charges, and gives any maximum of the density on a bond between two like atoms of a non-metal or metalloid to those atoms.", "Electrons between the atoms, as in an electride, count as an atom's unless the density has a maximum there.", "The remaining notes are on the crystal's structure and ground state.", "r²SCAN puts the magnetic metals Cr, Fe and Co too low in energy beside many of their compounds, so one that has been made can seem unstable, most of all where that element is among its competing phases.", "r²SCAN can give a metal moments that are too large, or that the real one lacks, and can choose the wrong order."], "values": {"mean_charges_e": {"Sc": 1.47, "Co": -1.37, "Pd": -1.77}, "charges_of_unlike_sites_e": {"Co1": -1.52, "Co2": -1.18, "Co3": -1.43}, "mean_basin_volumes_Å3": {"Sc": 10.8, "Co": 20.6, "Pd": 24.8}}, "structure": {"cell": {"a": 4.508, "c": 6.39}, "sites": [["Sc", "4i", 0, 0.5, 0.2415], ["Co", "1a", 0, 0, 0], ["Co", "1b", 0, 0, 0.5], ["Co", "1c", 0.5, 0.5, 0], ["Pd", "1d", 0.5, 0.5, 0.5]], "relaxed_in": "r²SCAN", "starting_structure": "a calculated one from the Alexandria database"}, "ground_state": {"method": "r²SCAN", "program": "our DFT code", "energy_above_hull_meV_per_atom": 15, "magnetic_order": "ferromagnetic"}, "run_times": {"this_property": ["Our DFT code, r²SCAN single point with Bader charges (8 atoms, 640 k-points, spin-polarised): 85 s on 4 vCPUs (AMD EPYC)."]}}